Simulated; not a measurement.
{"formula": "RbC2O2", "space_group": "C2/m", "property": "refractive index and optical absorption", "method": {"name": "r²SCAN by independent particles, moved to HSE06's gap, without excitons, local fields, phonons or spin–orbit coupling", "program": "dft", "known_error": "In our tests on 54 crystals with direct gaps over 1.2 eV, it missed the refractive index measured below the gap by 3% on average, while Abbe numbers were about a quarter too high, and absorption near the edge was often only half the measured."}, "notes": ["Local fields, which are strong in a molecule or a molecular ion, would lower the index most along its bonds, and can halve the birefringence, though they hardly changed a carbonate's.", "Coordinates of k are in the reciprocal axes of the conventional cell.", "The remaining notes are on the crystal's structure and ground state.", "The gap in r²SCAN is typically 20 to 30% too narrow, by our tests."], "structure": {"cell": {"a": 10.587, "b": 6.816, "c": 4.544, "beta": 92.59}, "sites": [["Rb", "4i", 0.1541, 0, 0.2942], ["C", "8j", 0.0508, 0.3918, 0.894], ["O", "8j", 0.1114, 0.26, 0.7706]], "relaxed_in": "r²SCAN", "starting_structure": "a calculated one from the Materials Project"}, "values": {"refractive_index_at_long_wavelengths": 1.71, "electronic_permittivity": 2.92, "refractive_index_at_589_nm": 1.76, "refractive_index_at_589_nm_by_polarisation": {"at 43° from c": 1.45, "at 40° from a": 1.89, "along b": 1.9}, "birefringence_at_long_wavelengths": 0.394, "birefringence_at_589_nm": 0.452, "abbe_number": 19, "onset_of_direct_absorption_at_1_per_μm_eV": 4.49, "onset_above_band_gap_eV": 0.29, "onset_of_direct_absorption_at_10_per_μm_eV": 4.83, "direct_absorption_at_589_nm_per_μm": 0, "efficiency_of_an_ideal_solar_cell_0.5_μm_thick_by_direct_absorption_percent": 0.0}, "ground_state": {"method": "r²SCAN", "program": "dft", "energy_above_hull_meV_per_atom": 247, "magnetic_order": "none"}, "notes_on_the_results": {"notes": ["Every transition is moved up by 1.18 eV, which makes the least direct gap 4.32 eV, as in HSE06. The band gap in HSE06 is 4.20 eV, and without phonons nothing is absorbed between the two.", "The transition across r²SCAN's least direct gap, at the zone-boundary point k = (0.5, 0.5, 0), is forbidden or nearly so: its Kane energy 2|p|²/m is under 0.01 eV. The first transition at that point whose mean Kane energy is 1 eV or more lies 0.55 eV higher.", "Some polarisation reaches 1 per μm at 4.47 eV, and at 6.63 eV all of them do, a spread of 2.16 eV. The first polarisation lies at 40° from a and the last along b, 90° apart. In between, the strongest absorption falls back to 1.8 per μm, at 4.78 eV.", "Up to 11 eV, the mean ε₂, smoothed by 0.1 eV, has peaks of 12 at 5.0 eV and 5.5 at 8.3 eV.", "The onsets share the error of HSE06's gap. In our tests on crystals other than halides to which it gave 4 to 6 eV, HSE06 missed 14 measured band gaps by 0.4 eV on average, nearly always too narrow, and 28 edges of absorption by as much, either way."]}, "run_times": {"this_property": ["HSE06 single point with band energies (10 atoms, 36 k-points, bands at 5 k-points): 8 s on 16 vCPUs (AMD EPYC).", "r²SCAN single point with independent-particle optics (10 atoms, 96 k-points, 48-point k-mesh for the optics, 63 bands, k·p interpolation between the k-points): 29 s on 4 vCPUs (AMD EPYC).", "r²SCAN single point with independent-particle optics (10 atoms, 96 k-points, 1 k-point for the optics, 18 empty bands): 10 s on 4 vCPUs (AMD EPYC).", "Together these used 4.7 vCPU-minutes."]}}